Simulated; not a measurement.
{"formula": "SnTe3O8", "space_group": "Ia-3", "property": "dielectric response", "method": {"name": "r²SCAN perturbation theory, at 0 K", "program": "dft", "known_error": "In our tests against measurements, in r²SCAN, electronic permittivities of main-group and closed-shell compounds were typically 4% too high (65 crystals), and static ones over 40 were from 6 to 130% too high, the largest worst (8, mostly measured at room temperature)."}, "notes": ["The indices and the reflectance, at normal incidence, hold well below the gap and above the vibrations, and the polarisability is by Clausius and Mossotti's relation.", "Tensors have x along a and y in the plane of a and b, and a Born tensor is that of the atom at its site's listed position, with a row for each direction of the field. An element's sites are numbered in the structure's order.", "The listed frequencies are harmonic, at Γ and transverse, with each degenerate set given once. Stability away from Γ wasn't calculated.", "The values leave out spin–orbit coupling.", "The remaining notes are on the crystal's structure and ground state.", "The gap in r²SCAN is typically 20 to 30% too narrow, by our tests."], "structure": {"cell": {"a": 11.256}, "sites": [["Sn", "8a", 0, 0, 0], ["Te", "24d", 0.2024, 0, 0.25], ["O", "16c", 0.1662, 0.1662, 0.1662], ["O", "48e", 0.0674, 0.1391, 0.5966]], "relaxed_in": "r²SCAN", "starting_structure": "a measured one from the Crystallography Open Database"}, "values": {"static_permittivity": 64.5, "electronic_permittivity": 4.24, "ionic_permittivity": 60.2, "refractive_index": 2.06, "principal_refractive_indices": [2.059, 2.059, 2.059], "birefringence": 0.0, "reflectance_below_the_gap": 0.12, "electronic_polarisability_Å3_per_formula_unit": 22.1, "static_permittivity_tensor": [[64.5, 0, 0], [0, 64.5, 0], [0, 0, 64.5]], "electronic_permittivity_tensor": [[4.24, 0, 0], [0, 4.24, 0], [0, 0, 4.24]], "born_charges_e": [{"site": "Sn", "mean": 4.75, "tensor": [[4.75, 0.72, -0.12], [-0.12, 4.75, 0.72], [0.72, -0.12, 4.75]]}, {"site": "Te", "mean": 4.18, "tensor": [[2.66, 0, 0], [0, 5.11, -1.05], [0, -1.95, 4.77]]}, {"site": "O1", "mean": -2.59, "tensor": [[-2.59, 0.31, 1.38], [1.38, -2.59, 0.31], [0.31, 1.38, -2.59]]}, {"site": "O2", "mean": -2.02, "tensor": [[-1.76, 0.05, 0.35], [-0.2, -2.62, -1.15], [0.15, -0.63, -1.67]]}], "infrared_active_frequencies_cm-1": [44, 79, 99, 142, 149, 159, 193, 210, 239, 256, 300, 351, 410, 428, 472, 543, 706, 743, 786], "permittivity_that_each_adds": [51.5, 0.09, 0.16, 0.84, 0.17, 2.06, 0.26, 0.66, 0.13, 0.0, 0.81, 2.73, 0.0, 0.0, 0.27, 0.02, 0.37, 0.09, 0.09], "other_optical_frequencies_cm-1": [25, 75, 94, 110, 115, 117, 118, 147, 154, 190, 193, 193, 215, 222, 227, 275, 278, 287, 292, 300, 316, 341, 372, 392, 401, 420, 459, 462, 475, 528, 536, 564, 676, 727, 752, 780, 790, 833, 847], "highest_polar_longitudinal_frequency_cm-1": 813}, "measured": ["Measured: static permittivity 37.3 (ceramic, microwave frequency).", "Measured: static permittivity 32 (ceramic, at 4 GHz)."], "ground_state": {"method": "r²SCAN", "program": "dft", "energy_above_hull_meV_per_atom": 0, "magnetic_order": "none"}, "notes_on_the_results": {"notes": ["Of the 60.2 that the ions add to the mean permittivity, 51.5 comes from the vibration at 44 cm⁻¹ (kinetic energy 88% Te). The polar vibrations' mean frequency, weighted by what each adds and taken over inverse squares, is 48 cm⁻¹.", "The lowest optical vibration's kinetic energy is 93% Te, and the highest one's 94% O.", "The structure's symmetry forbids piezoelectricity."]}, "run_times": {"this_property": ["r²SCAN DFPT Γ-point phonons, permittivity and Born charges with their ground state (48 atoms, 3×3×3 k-mesh, further k-points of its own for the field's response): 3.2 min on 16 vCPUs (AMD EPYC)."]}}